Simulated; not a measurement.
{"formula": "GdTe2", "space_group": "P4/nmm", "property": "Mössbauer parameters", "of": {"nucleus": "155Gd"}, "method": {"name": "r²SCAN+rVV10", "program": "dft", "known_error": "In our tests its isomer shifts missed 17 measured ones by 0.02 mm/s on average, of a range of 0.7."}, "notes": ["The parameters are for atoms at rest. Velocities are for the γ ray of 86.5 keV. The coupling is eQVzz, for the ground level's tabulated quadrupole moment Q of +1270 mb (Stone, IAEA, INDC(NDS)-0833, 2021).", "The isomer shift is against a source in SmPd₃, from the density at the nucleus by a straight line that is fitted to the measured shifts of 17 sites. Thirteen of those sites are in closely related silicides, and none is in an oxide. In our tests on three metals, Vzz was 0.4 to 1.6 times the measured one.", "Spin–orbit coupling is left out, which can move the gradients at and beside Gd and Te. In our tests it moved some heavy elements' by next to nothing, and Bi's in Bi₂Se₃ by over half.", "The gradients are those of the magnetic state, whose order, uneven filling of the orbitals or slight distortion can give a site a gradient or an asymmetry that the structure's symmetry forbids."], "caution": "The crystal's structure or ground state is in some doubt; see the notes after the results.", "values": {"sites": {"Gd": {"isomer_shift_mm_per_s": 0.67, "quadrupole_coupling_mm_per_s": -2.13, "Vzz_1e21_V_per_m2": -4.84, "asymmetry": 0.01, "Vzz_axis": "along c (towards a neighbouring Te)"}}}, "structure": {"origin_choice": 2, "cell": {"a": 4.439, "c": 8.918}, "sites": [["Gd", "2c", 0.25, 0.25, 0.2715], ["Te", "2a", 0.75, 0.25, 0], ["Te", "2c", 0.25, 0.25, 0.6299]], "relaxed_in": "r²SCAN+rVV10", "starting_structure": "a calculated one from the Materials Project"}, "ground_state": {"method": "r²SCAN+rVV10", "program": "dft", "energy_above_hull_meV_per_atom": 6, "magnetic_order": "antiferromagnetic", "kind_of_order_is_decided_in_this_method": false}, "notes_on_the_results": {"notes": ["No hyperfine field is given, since in our tests at Eu and Gd its contact part was 3 to 8 times the whole measured field.", "The remaining notes are on the crystal's structure and ground state.", "Only estimates put some other structures of this formula higher, so one may still be lower. They rest on stored DFT results in the DFT code's r²SCAN, shifted by a fit to the scale of the DFT code's r²SCAN+rVV10. Only the shift depends on structures that a learned potential relaxed.", "The magnetic order is undecided, since the lowest states are too close to rank with confidence.", "r²SCAN+rVV10 can choose the wrong magnetic order in a metal."]}, "run_times": {"this_property": ["r²SCAN+rVV10 single point with electric field gradients, 2 runs (12 atoms, spin-polarised): 84 s (252 k-points) and 2.2 min (500 k-points) on 16 vCPUs (AMD EPYC)."]}}